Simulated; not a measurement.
{"series": "Ions by the loss of Et from SiHₙEt, in the gas", "what_changes": "the number of H ligands, n", "about": "These values are gathered from the members' own records, and the series may have further members that aren't given here. A pair of members is compared in the methods that have both. The methods disagree on it if two put it in opposite orders, each by more than any stated margin, and it's otherwise too close to tell if one is within that margin. Signs are counted likewise. A percentage is null where the mean size is within the margin. Agreement between methods doesn't show that they're right.", "quantities": [{"quantity": "the threshold at 0 K of dissociative attachment, with the electron on what is lost, in eV", "methods_and_checks": ["A threshold is the least energy that an electron has to bring for the parts at rest, with no barrier or resonance calculated, and a negative one means that the step gives out energy. Single points in PySCF, in a triple-zeta basis with diffuse functions (quadruple zeta for CCSD(T)), on ωB97X-D3(BJ) structures, with a shared spin–orbit shift and, unless the value is vertical, zero-point energy. A member may never have been made. Each ion has the lowest form that any start reached. Other isomers weren't searched for, and may lie lower. Thresholds of attachment aren't checked against measurements."], "members": [{"member": "e⁻ + SiEt → Si + C2H5⁻", "ωB97M-V": 3.08, "PBE0-D3(BJ)": 3.16, "r²SCAN-D4": 3.06, "B2GP-PLYP-D3(BJ)": 3.07, "CCSD(T)": 3.0}, {"member": "e⁻ + SiHEt → SiH + C2H5⁻", "ωB97M-V": 3.25, "PBE0-D3(BJ)": 3.27, "r²SCAN-D4": 3.17, "B2GP-PLYP-D3(BJ)": 3.17, "CCSD(T)": 3.14}, {"member": "e⁻ + SiH2Et → SiH2 + C2H5⁻", "ωB97M-V": 2.72, "PBE0-D3(BJ)": 3.11, "r²SCAN-D4": 3.15, "B2GP-PLYP-D3(BJ)": 2.96, "CCSD(T)": 2.79}, {"member": "e⁻ + SiH3Et → SiH3 + C2H5⁻", "ωB97M-V": 3.87, "PBE0-D3(BJ)": 3.81, "r²SCAN-D4": 3.67, "B2GP-PLYP-D3(BJ)": 3.85, "CCSD(T)": 3.79}], "agreement": {"margin": 0.05, "all methods": {"on_each_member's_sign": {"agree": 4, "disagree": 0}, "on_each_pair's_order": {"agree": 4, "disagree": 1, "too_close_to_tell": 1}}, "PBE0-D3(BJ) against ωB97M-V": {"on_each_member's_sign": {"agree": 4, "disagree": 0}, "on_each_pair's_order": {"agree": 5, "disagree": 0, "too_close_to_tell": 1}, "mean_difference": 0.107, "mean_absolute_difference_as_percent_of_the_mean_size": 4.3, "mean_absolute_difference_in_changes_between_members_as_percent_of_their_mean_size": 39.0}, "r²SCAN-D4 against ωB97M-V": {"on_each_member's_sign": {"agree": 4, "disagree": 0}, "on_each_pair's_order": {"agree": 4, "disagree": 1, "too_close_to_tell": 1}, "mean_difference": 0.0325, "mean_absolute_difference_as_percent_of_the_mean_size": 5.7, "mean_absolute_difference_in_changes_between_members_as_percent_of_their_mean_size": 53.9}, "B2GP-PLYP-D3(BJ) against ωB97M-V": {"on_each_member's_sign": {"agree": 4, "disagree": 0}, "on_each_pair's_order": {"agree": 6, "disagree": 0}, "mean_difference": 0.0325, "mean_absolute_difference_as_percent_of_the_mean_size": 2.7, "mean_absolute_difference_in_changes_between_members_as_percent_of_their_mean_size": 26.8}, "CCSD(T) against ωB97M-V": {"on_each_member's_sign": {"agree": 4, "disagree": 0}, "on_each_pair's_order": {"agree": 6, "disagree": 0}, "mean_difference": -0.05, "mean_absolute_difference_as_percent_of_the_mean_size": 2.6, "mean_absolute_difference_in_changes_between_members_as_percent_of_their_mean_size": 14.9}}}, {"quantity": "the threshold at 0 K of dissociative ionisation, in eV", "methods_and_checks": ["A threshold is the least energy that an electron has to bring for the parts at rest, with no barrier or resonance calculated, and a negative one means that the step gives out energy. Single points in PySCF, in a triple-zeta basis with diffuse functions (quadruple zeta for CCSD(T)), on ωB97X-D3(BJ) structures, with a shared spin–orbit shift and, unless the value is vertical, zero-point energy. A member may never have been made. Each ion has the lowest form that any start reached. Other isomers weren't searched for, and may lie lower. The check that follows covers only the members that are marked as within it. On 16 measured thresholds of dissociative ionisation (of halomethanes, three hydrides and three carbonyls), ωB97M-V is off by a mean of 0.25 eV (2.1%), which passes the limit of 3% that was set beforehand, as do its trends."], "members": [{"member": "e⁻ + SiEt → Si⁺ + C2H5 + 2 e⁻", "ωB97M-V": 10.73, "PBE0-D3(BJ)": 10.96, "r²SCAN-D4": 10.91, "B2GP-PLYP-D3(BJ)": 10.73, "CCSD(T)": 10.89}, {"member": "e⁻ + SiHEt → SiH⁺ + C2H5 + 2 e⁻", "ωB97M-V": 10.73, "PBE0-D3(BJ)": 10.96, "r²SCAN-D4": 10.94, "B2GP-PLYP-D3(BJ)": 10.69, "CCSD(T)": 10.83}, {"member": "e⁻ + SiH2Et → SiH2⁺ + C2H5 + 2 e⁻", "ωB97M-V": 11.52, "PBE0-D3(BJ)": 11.66, "r²SCAN-D4": 11.59, "B2GP-PLYP-D3(BJ)": 11.52, "CCSD(T)": 11.67}, {"member": "e⁻ + SiH3Et → SiH3⁺ + C2H5 + 2 e⁻", "ωB97M-V": 11.6, "PBE0-D3(BJ)": 11.65, "r²SCAN-D4": 11.58, "B2GP-PLYP-D3(BJ)": 11.53, "CCSD(T)": 11.66}], "agreement": {"margin": 0.05, "all methods": {"on_each_member's_sign": {"agree": 4, "disagree": 0}, "on_each_pair's_order": {"agree": 4, "disagree": 0, "too_close_to_tell": 2}}, "PBE0-D3(BJ) against ωB97M-V": {"on_each_member's_sign": {"agree": 4, "disagree": 0}, "on_each_pair's_order": {"agree": 4, "disagree": 0, "too_close_to_tell": 2}, "mean_difference": 0.163, "mean_absolute_difference_as_percent_of_the_mean_size": 1.5, "mean_absolute_difference_in_changes_between_members_as_percent_of_their_mean_size": 18.5}, "r²SCAN-D4 against ωB97M-V": {"on_each_member's_sign": {"agree": 4, "disagree": 0}, "on_each_pair's_order": {"agree": 4, "disagree": 0, "too_close_to_tell": 2}, "mean_difference": 0.11, "mean_absolute_difference_as_percent_of_the_mean_size": 1.1, "mean_absolute_difference_in_changes_between_members_as_percent_of_their_mean_size": 23.5}, "B2GP-PLYP-D3(BJ) against ωB97M-V": {"on_each_member's_sign": {"agree": 4, "disagree": 0}, "on_each_pair's_order": {"agree": 4, "disagree": 0, "too_close_to_tell": 2}, "mean_difference": -0.0275, "mean_absolute_difference_as_percent_of_the_mean_size": 0.2, "mean_absolute_difference_in_changes_between_members_as_percent_of_their_mean_size": 7.4}, "CCSD(T) against ωB97M-V": {"on_each_member's_sign": {"agree": 4, "disagree": 0}, "on_each_pair's_order": {"agree": 4, "disagree": 0, "too_close_to_tell": 2}, "mean_difference": 0.118, "mean_absolute_difference_as_percent_of_the_mean_size": 1.1, "mean_absolute_difference_in_changes_between_members_as_percent_of_their_mean_size": 10.3}}}, {"quantity": "the threshold at 0 K of dissociative attachment, with the electron on what remains, in eV", "methods_and_checks": ["A threshold is the least energy that an electron has to bring for the parts at rest, with no barrier or resonance calculated, and a negative one means that the step gives out energy. Single points in PySCF, in a triple-zeta basis with diffuse functions (quadruple zeta for CCSD(T)), on ωB97X-D3(BJ) structures, with a shared spin–orbit shift and, unless the value is vertical, zero-point energy. A member may never have been made. Each ion has the lowest form that any start reached. Other isomers weren't searched for, and may lie lower. Thresholds of attachment aren't checked against measurements."], "members": [{"member": "e⁻ + SiEt → Si⁻ + C2H5", "ωB97M-V": 1.56, "PBE0-D3(BJ)": 1.32, "r²SCAN-D4": 1.09, "B2GP-PLYP-D3(BJ)": 1.48, "CCSD(T)": 1.37}, {"member": "e⁻ + SiHEt → SiH⁻ + C2H5", "ωB97M-V": 1.87, "PBE0-D3(BJ)": 1.53, "r²SCAN-D4": 1.27, "B2GP-PLYP-D3(BJ)": 1.68, "CCSD(T)": 1.67}, {"member": "e⁻ + SiH2Et → SiH2⁻ + C2H5", "ωB97M-V": 1.5, "PBE0-D3(BJ)": 1.48, "r²SCAN-D4": 1.34, "B2GP-PLYP-D3(BJ)": 1.59, "CCSD(T)": 1.5}, {"member": "e⁻ + SiH3Et → SiH3⁻ + C2H5", "ωB97M-V": 2.18, "PBE0-D3(BJ)": 2.11, "r²SCAN-D4": 1.96, "B2GP-PLYP-D3(BJ)": 2.27, "CCSD(T)": 2.19}], "agreement": {"margin": 0.05, "all methods": {"on_each_member's_sign": {"agree": 4, "disagree": 0}, "on_each_pair's_order": {"agree": 4, "disagree": 2}}, "PBE0-D3(BJ) against ωB97M-V": {"on_each_member's_sign": {"agree": 4, "disagree": 0}, "on_each_pair's_order": {"agree": 4, "disagree": 1, "too_close_to_tell": 1}, "mean_difference": -0.168, "mean_absolute_difference_as_percent_of_the_mean_size": 9.4, "mean_absolute_difference_in_changes_between_members_as_percent_of_their_mean_size": 48.1}, "r²SCAN-D4 against ωB97M-V": {"on_each_member's_sign": {"agree": 4, "disagree": 0}, "on_each_pair's_order": {"agree": 4, "disagree": 2}, "mean_difference": -0.363, "mean_absolute_difference_as_percent_of_the_mean_size": 20.4, "mean_absolute_difference_in_changes_between_members_as_percent_of_their_mean_size": 66.8}, "B2GP-PLYP-D3(BJ) against ωB97M-V": {"on_each_member's_sign": {"agree": 4, "disagree": 0}, "on_each_pair's_order": {"agree": 5, "disagree": 1}, "mean_difference": -0.0225, "mean_absolute_difference_as_percent_of_the_mean_size": 6.3, "mean_absolute_difference_in_changes_between_members_as_percent_of_their_mean_size": 43.0}, "CCSD(T) against ωB97M-V": {"on_each_member's_sign": {"agree": 4, "disagree": 0}, "on_each_pair's_order": {"agree": 5, "disagree": 1}, "mean_difference": -0.095, "mean_absolute_difference_as_percent_of_the_mean_size": 5.6, "mean_absolute_difference_in_changes_between_members_as_percent_of_their_mean_size": 34.9}}}]}